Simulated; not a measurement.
{"molecule": "MoBr2(CO)2", "what": "How dibromodicarbonylmolybdenum ionises, takes up an electron and breaks into ions, in the gas", "formula": "C2Br2MoO2", "ligands": {"CO": "carbonyl"}, "about": "Each species is calculated as one molecule in vacuum, in its lowest form found. Molecules are chosen to fill series, and some have never been made.", "series": ["The ions of MBr2(CO)2, in the gas", "The ions of MoBrₙ(CO)2, in the gas", "The ions of MoBr2(CO)ₙ, in the gas", "Ions by the loss of Br from MBr2(CO)2, in the gas", "Ions by the loss of Br from MoBr2(CO)ₙ, in the gas", "Ions by the loss of CO from MBr2(CO)2, in the gas", "Ions by the loss of CO from MoBrₙ(CO)2, in the gas", "Ions by the loss of CO from MoBr2(CO)ₙ, in the gas"], "method": {"program": "PySCF 2.15.1, with density fitting. Our own code converges most of its orbitals, by direct minimisation, moves the atoms, and does some of its sums in a faster order.", "structures": "Relaxed in ωB97X-D3(BJ) and def2-TZVP (def2-SVP on C and H past 12 atoms), with core potentials beyond Kr, and with diffuse s and p functions for an anion. Differences of its forces gave the harmonic vibrations. Hirshfeld's charges and spins rest on spherical, spin-restricted Hartree–Fock atoms in their ground configurations, with fractional fillings.", "search": "A neutral's shapes, conformers and spins were searched with the learned potential OrbMol-v2, and then with DFT. Each ion was relaxed in its likely spins, first in def2-SVP, from the neutral's structure, from forms that the potential proposed and, with up to 8 atoms, from stretched and bent ones. It's the lowest form that any start reached, even if its bonds changed. Other isomers weren't searched for, and may lie lower.", "energies": "Differences of single points on those structures, with all electrons and scalar relativity (X2C), in x2c-TZVPPall with diffuse s, p and d functions (on H, x2c-TZVPall with a diffuse s). Each electronic state is the lowest found in ωB97X-D3(BJ), and the other methods start from it. Open shells are unrestricted, and so is a singlet where that was found to lower it. The main method is ωB97M-V, whose VV10 term is added after convergence, and B2GP-PLYP is a double hybrid. Each species has the spin that is lowest in ωB97M-V, unless all three other functionals put another lower. PBE0, and r²SCAN more so, tend to spread a hole or an extra electron too widely, which makes such ions too stable. An anion counts only if it holds its electron, in ωB97M-V and at its own structure, since the energy of one that doesn't depends on the basis.", "CCSD(T)": "On BHandHLYP's determinant of the same state, in x2c-QZVPPall with diffuse s to f functions (on H, x2c-TZVPPall with diffuse s and p). The empty orbitals are cut to the natural ones with fillings over about 10⁻⁴, and MP2 adds the rest. The valence is correlated, with the outer core of groups 1 to 12 and the filled d shell of groups 13 and 14. It isn't extrapolated to a complete basis.", "shared_terms": "Every method's value includes the same spin–orbit shift, from two-component X2C with Boettger's screening, in a split-valence basis, with 30% exact and 70% non-collinear Slater exchange, whose spin part is scaled where a transition metal's spin would otherwise change. In tests that scaling itself lowered a state by up to 0.14 eV (2% of an ionisation energy), and which states had it isn't recorded. The shift can also miss much of a degenerate level's lowering, which matters most in small radicals of heavy metals. Adiabatic values and thresholds are for 0 K, with the same unscaled zero-point energies. Vertical ones have none. An affinity is positive where the anion lies below the neutral.", "neutrals_whose_search_was_refined_in_PBE0-D3(BJ)_in_dft": ["CO"]}, "checks_against_measurements": ["On 24 measured vertical ionisation energies of transition metals' compounds (d⁰ and d¹⁰ halides and oxides, metallocenes and two carbonyls), ωB97M-V is off by a mean of 0.22 eV (2.3%), which passes the limit of 5% that was set beforehand, as do its trends. It had no case like this one, so this counts as unchecked.", "On 23 measured adiabatic ionisation energies of transition metals' compounds (small oxides, carbonyls, Cp compounds and three monofluorides), ωB97M-V is off by a mean of 0.22 eV (2.9%), which passes the limit of 5% that was set beforehand, as do its trends. It had no case like this one, so this counts as unchecked.", "On 36 measured adiabatic electron affinities of transition metals' compounds (mostly oxides and carbonyls, with only two halides), ωB97M-V is off by a mean of 0.20 eV (9.8%), which passes the limit of 12% that was set beforehand, as do its trends. It had no case like this one, so this counts as unchecked.", "On 14 measured vertical detachment energies (two thirds of them of metal halides' closed-shell anions), ωB97M-V is off by a mean of 0.13 eV (2.7%), but that is too few to judge. It gave no value for 1 more. Its mean signed error is -2.0%, and its largest is 0.22 eV. Its differences between related molecules are 17% off, and 5 of the 5 that are clearly not zero have the right sign. The other methods' mean errors are PBE0-D3(BJ) 11.1% on 14, r²SCAN-D4 15.0% on 14, B2GP-PLYP-D3(BJ) 5.4% on 14, CCSD(T) 1.2% on 14.", "On 16 measured thresholds of dissociative ionisation (of halomethanes, three hydrides and three carbonyls), ωB97M-V is off by a mean of 0.25 eV (2.1%), which passes the limit of 3% that was set beforehand, as do its trends. It had no case like this one, so this counts as unchecked.", "Vertical affinities and the other thresholds have no check of their own."], "check_of_the_search": "120 of these molecules, of up to 25 atoms, were drawn at random and calculated again from other starts, with twice the search. Of 63 main-group ones, 59 kept their ionisation energies and adiabatic affinity within 0.05 eV (about 0.5% of an ionisation energy), and in 1 a value changed by over 0.2 eV or only one search found the ion. Of 57 with a transition metal, 54 kept their ionisation energies and adiabatic affinity within 0.05 eV (about 0.5% of an ionisation energy), and in none a value changed by over 0.2 eV or only one search found the ion.", "check_in_a_second_code": "Psi4 1.11 repeated ωB97M-V's single points for 56 small molecules drawn at random, from its own first guess and with no search for the electronic state. Of 99 adiabatic ionisation energies and affinities, 88 agree within 0.02 eV (about 0.2% of an ionisation energy, or 1% of an affinity), and 9 differ by over 0.1 eV. In 8 of those Psi4's total energies are the higher, as they would be if it stopped in a higher state. The median difference is 0.3 meV. ", "doubts": ["Some of these results are doubtful; see the notes after them."], "ionisation": {"vertical_ionisation_energy": {"eV": {"ωB97M-V": 8.59, "PBE0-D3(BJ)": 8.55, "r²SCAN-D4": 8.45, "B2GP-PLYP-D3(BJ)": 8.39, "CCSD(T)": 8.44}, "agreement": "They agree on its sign, and span 0.20 eV (2% of ωB97M-V's).", "of_which_eV": {"spin–orbit": -0.07}}, "adiabatic_ionisation_energy": {"eV": {"ωB97M-V": 8.25, "PBE0-D3(BJ)": 8.35, "r²SCAN-D4": 8.34, "B2GP-PLYP-D3(BJ)": 8.19, "CCSD(T)": 8.23}, "agreement": "They agree on its sign, and span 0.16 eV (2% of ωB97M-V's).", "of_which_eV": {"zero-point": 0.0, "spin–orbit": -0.01}}, "the_ion's_relaxation_from_the_neutral's_structure_in_ωB97M-V_eV": -0.4, "the_orbital_that_is_emptied_in_ωB97M-V": {"percent_on": {"Mo 4d": 46, "Br 4p": 30, "O 2p": 10, "C 2p": 10}, "rms_radius_Å": 2.0, "without_that_electron_it_is_a": "doublet"}}, "attachment": {"vertical_electron_affinity": {"eV": {"ωB97M-V": 2.47, "PBE0-D3(BJ)": 2.5, "r²SCAN-D4": 2.46, "B2GP-PLYP-D3(BJ)": 2.67, "CCSD(T)": 2.61}, "agreement": "They agree on its sign, and span 0.21 eV (9% of ωB97M-V's).", "of_which_eV": {"spin–orbit": 0.0}}, "adiabatic_electron_affinity": {"eV": {"ωB97M-V": 2.86, "PBE0-D3(BJ)": 2.91, "r²SCAN-D4": 2.91, "B2GP-PLYP-D3(BJ)": 3.12, "CCSD(T)": 3.06}, "agreement": "They agree on its sign, and span 0.26 eV (9% of ωB97M-V's).", "of_which_eV": {"zero-point": 0.01, "spin–orbit": -0.01}}, "anion's_vertical_detachment_energy": {"eV": {"ωB97M-V": 3.26, "PBE0-D3(BJ)": 3.23, "r²SCAN-D4": 3.15, "B2GP-PLYP-D3(BJ)": 3.42, "CCSD(T)": 3.36}, "agreement": "They agree on its sign, and span 0.27 eV (8% of ωB97M-V's).", "of_which_eV": {"spin–orbit": -0.01}}, "the_ion's_relaxation_from_the_neutral's_structure_in_ωB97M-V_eV": -0.38, "the_extra_electron's_orbital_in_the_relaxed_anion_in_ωB97M-V": {"percent_on": {"Mo 4d": 48, "O 2p": 17, "Br 4p": 17, "C 2p": 14}, "rms_radius_Å": 2.0, "without_that_electron_it_is_a": "triplet"}}, "breaking": {"a_threshold_is": "The least energy that an electron has to bring, for two parts at rest in their lowest forms. An ion can appear later than that, since no barrier or rate of breaking is calculated, and attachment happens only at the molecule's resonances, which aren't calculated either. A negative threshold means that the step gives out energy. To break a bond into neutrals or an ion pair, an electron usually has to excite the molecule first, which can take several eV more than the energy given. Only the breaks that are listed were calculated, and another, such as one within a ligand or the loss of H2 or HX, may need less.", "breaks": [{"parts": [{"species": "MoBr(CO)2", "name": "bromodicarbonylmolybdenum", "spins": {"MoBr(CO)2": "quartet", "MoBr(CO)2⁺": "triplet", "MoBr(CO)2⁻": "triplet"}, "in_ωB97M-V_eV": {"adiabatic ionisation energy": 7.76, "adiabatic electron affinity": 2.33}}, {"species": "Br", "name": "bromine atom", "spins": {"Br": "doublet", "Br⁺": "triplet", "Br⁻": "singlet"}, "in_ωB97M-V_eV": {"adiabatic ionisation energy": 11.71, "adiabatic electron affinity": 3.23}}], "thresholds": [{"bond dissociation energy at 0 K": "MoBr2(CO)2 → MoBr(CO)2 + Br", "eV": {"ωB97M-V": 3.33, "PBE0-D3(BJ)": 3.48, "r²SCAN-D4": 3.66, "B2GP-PLYP-D3(BJ)": 3.56, "CCSD(T)": 3.41}, "agreement": "They agree on its sign, and span 0.33 eV (10% of ωB97M-V's).", "of_which_eV": {"zero-point": -0.04, "spin–orbit": -0.14}}, {"dissociative ionisation": "e⁻ + MoBr2(CO)2 → MoBr(CO)2⁺ + Br + 2 e⁻", "eV": {"ωB97M-V": 11.08, "PBE0-D3(BJ)": 11.31, "r²SCAN-D4": 11.48, "B2GP-PLYP-D3(BJ)": 11.34, "CCSD(T)": 11.26}, "agreement": "They agree on its sign, and span 0.40 eV (4% of ωB97M-V's).", "of_which_eV": {"zero-point": -0.02, "spin–orbit": -0.15}, "dissociation_energy_of_MoBr2(CO)2⁺_into_these_in_ωB97M-V_eV": 2.83}, {"dissociative ionisation": "e⁻ + MoBr2(CO)2 → MoBr(CO)2 + Br⁺ + 2 e⁻", "eV": {"ωB97M-V": 15.04, "PBE0-D3(BJ)": 15.23, "r²SCAN-D4": 15.47, "B2GP-PLYP-D3(BJ)": 15.24, "CCSD(T)": 15.09}, "agreement": "They agree on its sign, and span 0.43 eV (3% of ωB97M-V's).", "of_which_eV": {"zero-point": -0.04, "spin–orbit": -0.2}, "dissociation_energy_of_MoBr2(CO)2⁺_into_these_in_ωB97M-V_eV": 6.79}, {"dissociative attachment": "e⁻ + MoBr2(CO)2 → MoBr(CO)2⁻ + Br", "eV": {"ωB97M-V": 1.0, "PBE0-D3(BJ)": 0.98, "r²SCAN-D4": 1.07, "B2GP-PLYP-D3(BJ)": 0.82, "CCSD(T)": 0.79}, "agreement": "They agree on its sign, and span 0.28 eV (28% of ωB97M-V's).", "of_which_eV": {"zero-point": -0.04, "spin–orbit": -0.14}, "dissociation_energy_of_MoBr2(CO)2⁻_into_these_in_ωB97M-V_eV": 3.86}, {"dissociative attachment": "e⁻ + MoBr2(CO)2 → MoBr(CO)2 + Br⁻", "eV": {"ωB97M-V": 0.1, "PBE0-D3(BJ)": 0.21, "r²SCAN-D4": 0.33, "B2GP-PLYP-D3(BJ)": 0.33, "CCSD(T)": 0.15}, "agreement": "They agree on its sign, and span 0.23 eV (230% of ωB97M-V's).", "of_which_eV": {"zero-point": -0.04, "spin–orbit": 0.01}, "dissociation_energy_of_MoBr2(CO)2⁻_into_these_in_ωB97M-V_eV": 2.95}, {"ion pair": "e⁻ + MoBr2(CO)2 → MoBr(CO)2⁺ + Br⁻ + e⁻", "eV": {"ωB97M-V": 7.85, "PBE0-D3(BJ)": 8.05, "r²SCAN-D4": 8.15, "B2GP-PLYP-D3(BJ)": 8.11, "CCSD(T)": 7.99}, "agreement": "They agree on its sign, and span 0.30 eV (4% of ωB97M-V's).", "of_which_eV": {"zero-point": -0.02, "spin–orbit": 0.0}}]}, {"parts": [{"species": "MoBr2(CO)", "name": "dibromo(carbonyl)molybdenum", "spins": {"MoBr2(CO)": "quintet", "MoBr2(CO)⁺": "quartet", "MoBr2(CO)⁻": "quartet"}, "in_ωB97M-V_eV": {"adiabatic ionisation energy": 8.12, "adiabatic electron affinity": 2.48}}, {"species": "CO", "name": "carbon monoxide", "spins": {"CO": "singlet", "CO⁺": "doublet"}, "in_ωB97M-V_eV": {"adiabatic ionisation energy": 14.21}, "notes": ["No form of CO⁻ was found that holds its electron and lies less than 1 eV above CO, in ωB97X-D3(BJ) and without zero-point energy."]}], "thresholds": [{"bond dissociation energy at 0 K": "MoBr2(CO)2 → MoBr2(CO) + CO", "eV": {"ωB97M-V": 1.55, "PBE0-D3(BJ)": 1.93, "r²SCAN-D4": 2.15, "B2GP-PLYP-D3(BJ)": 1.99, "CCSD(T)": 1.71}, "agreement": "They agree on its sign, and span 0.60 eV (39% of ωB97M-V's).", "of_which_eV": {"zero-point": -0.11, "spin–orbit": 0.0}}, {"dissociative ionisation": "e⁻ + MoBr2(CO)2 → MoBr2(CO)⁺ + CO + 2 e⁻", "eV": {"ωB97M-V": 9.67, "PBE0-D3(BJ)": 10.0, "r²SCAN-D4": 10.13, "B2GP-PLYP-D3(BJ)": 9.93, "CCSD(T)": 9.79}, "agreement": "They agree on its sign, and span 0.46 eV (5% of ωB97M-V's).", "of_which_eV": {"zero-point": -0.09, "spin–orbit": -0.01}, "dissociation_energy_of_MoBr2(CO)2⁺_into_these_in_ωB97M-V_eV": 1.42}, {"dissociative ionisation": "e⁻ + MoBr2(CO)2 → MoBr2(CO) + CO⁺ + 2 e⁻", "eV": {"ωB97M-V": 15.76, "PBE0-D3(BJ)": 15.91, "r²SCAN-D4": 15.98, "B2GP-PLYP-D3(BJ)": 16.01, "CCSD(T)": 15.71}, "agreement": "They agree on its sign, and span 0.30 eV (2% of ωB97M-V's).", "of_which_eV": {"zero-point": -0.1, "spin–orbit": 0.0}, "dissociation_energy_of_MoBr2(CO)2⁺_into_these_in_ωB97M-V_eV": 7.51}, {"dissociative attachment": "e⁻ + MoBr2(CO)2 → MoBr2(CO)⁻ + CO", "eV": {"ωB97M-V": -0.93, "PBE0-D3(BJ)": -0.6, "r²SCAN-D4": -0.43, "B2GP-PLYP-D3(BJ)": -0.55, "CCSD(T)": -0.92}, "agreement": "They agree on its sign, and span 0.50 eV (54% of ωB97M-V's).", "of_which_eV": {"zero-point": -0.11, "spin–orbit": 0.01}, "dissociation_energy_of_MoBr2(CO)2⁻_into_these_in_ωB97M-V_eV": 1.92}, {"ion pair": "e⁻ + MoBr2(CO)2 → MoBr2(CO)⁻ + CO⁺ + e⁻", "eV": {"ωB97M-V": 13.28, "PBE0-D3(BJ)": 13.38, "r²SCAN-D4": 13.4, "B2GP-PLYP-D3(BJ)": 13.48, "CCSD(T)": 13.07}, "agreement": "They agree on its sign, and span 0.41 eV (3% of ωB97M-V's).", "of_which_eV": {"zero-point": -0.1, "spin–orbit": 0.01}}]}], "notes": ["In ωB97M-V the lowest dissociative ionisation here is e⁻ + MoBr2(CO)2 → MoBr2(CO)⁺ + CO + 2 e⁻, at 9.67 eV. It's the lowest in the other methods too.", "In ωB97M-V the lowest dissociative attachment here is e⁻ + MoBr2(CO)2 → MoBr2(CO)⁻ + CO, at -0.93 eV. It's the lowest in the other methods too."]}, "structures": [{"species": "MoBr2(CO)2", "spin": "triplet", "⟨S²⟩_in_ωB97M-V": 2.01, "spins_relaxed": ["singlet", "triplet", "quintet"], "electronic_energies_of_other_low_spins_over_this_one_eV": {"singlet": {"ωB97M-V": 0.22, "PBE0-D3(BJ)": 0.2, "r²SCAN-D4": 0.19, "B2GP-PLYP-D3(BJ)": 0.17, "note": "This is a mixture of spins (⟨S²⟩ is 0.98 in ωB97M-V), so the pure singlet's gap may differ much. It's probably about twice as large."}}, "starts_relaxed": {"by the learned potential": 54, "by DFT": 16}, "in_ωB97X-D3(BJ)": {"parts": [{"part": "Mo", "count": 1, "Hirshfeld_charge_e": 0.46, "Hirshfeld_spin": 1.26}, {"part": "Br", "count": 2, "distances_Å": {"Mo–Br": 2.416}, "Hirshfeld_charge_e": -0.2, "Hirshfeld_spin": 0.18}, {"part": "CO", "count": 2, "distances_Å": {"Mo–C": 1.958}, "Hirshfeld_charge_e": -0.03, "Hirshfeld_spin": 0.18}], "angles_degrees": {"Br–Mo–Br": [141], "Br–Mo–C": [104], "C–Mo–C": [87]}, "zero_point_energy_eV": 0.489, "harmonic_wavenumbers_cm⁻¹": "51 53 57 67 97 243 326 383 401 413 462 481 626 2085 2146", "atoms_Å": "Mo 0.000 0.000 0.000; Br 0.552 1.890 1.400; Br -0.977 -2.207 0.103; C -0.848 0.811 -1.568; O -1.331 1.280 -2.487; C 1.598 -0.246 -1.106; O 2.521 -0.382 -1.758"}}, {"species": "MoBr2(CO)2⁺", "spin": "doublet", "⟨S²⟩_in_ωB97M-V": 0.76, "spins_relaxed": ["doublet", "quartet"], "electronic_energies_of_other_low_spins_over_this_one_eV": {"quartet": {"ωB97M-V": 0.29, "PBE0-D3(BJ)": 0.43, "r²SCAN-D4": 0.58, "B2GP-PLYP-D3(BJ)": 0.51}}, "starts_relaxed": {"by the learned potential": 40, "by DFT": 17}, "in_ωB97X-D3(BJ)": {"parts": [{"part": "Mo", "count": 1, "Hirshfeld_charge_e": 0.58, "Hirshfeld_spin": 0.69}, {"part": "Br", "count": 2, "distances_Å": {"Mo–Br": 2.316}, "Hirshfeld_charge_e": 0.05, "Hirshfeld_spin": 0.12}, {"part": "CO", "count": 1, "distances_Å": {"Mo–C": 2.066}, "Hirshfeld_charge_e": 0.17, "Hirshfeld_spin": 0.02}, {"part": "CO", "count": 1, "distances_Å": {"Mo–C": 2.033}, "Hirshfeld_charge_e": 0.15, "Hirshfeld_spin": 0.05}], "angles_degrees": {"Br–Mo–Br": [126], "Br–Mo–C": [105, 110], "C–Mo–C": [96]}, "zero_point_energy_eV": 0.488, "harmonic_wavenumbers_cm⁻¹": "14 54 56 63 91 294 326 354 366 391 406 411 546 2220 2273", "atoms_Å": "Mo 0.000 0.000 0.000; Br 0.463 1.622 1.587; Br -0.867 -2.104 0.429; C -0.969 0.848 -1.616; O -1.524 1.313 -2.472; C 1.764 -0.336 -0.953; O 2.755 -0.540 -1.440"}}, {"species": "MoBr2(CO)2⁻", "spin": "doublet", "⟨S²⟩_in_ωB97M-V": 0.75, "spins_relaxed": ["doublet", "quartet", "sextet"], "starts_relaxed": {"by the learned potential": 44, "by DFT": 12}, "in_ωB97X-D3(BJ)": {"parts": [{"part": "Mo", "count": 1, "Hirshfeld_charge_e": 0.31, "Hirshfeld_spin": 0.73}, {"part": "Br", "count": 2, "distances_Å": {"Mo–Br": 2.51}, "Hirshfeld_charge_e": -0.38, "Hirshfeld_spin": 0.06}, {"part": "CO", "count": 2, "distances_Å": {"Mo–C": 1.889}, "Hirshfeld_charge_e": -0.28, "Hirshfeld_spin": 0.07}], "angles_degrees": {"Br–Mo–Br": [138], "Br–Mo–C": [106, 107], "C–Mo–C": [76]}, "zero_point_energy_eV": 0.483, "harmonic_wavenumbers_cm⁻¹": "52 56 60 61 115 204 272 425 465 478 502 568 674 1854 2006", "atoms_Å": "Mo 0.000 0.000 0.000; Br 0.744 1.825 1.555; Br -0.966 -2.311 0.170; C -0.895 0.850 -1.430; O -1.393 1.364 -2.349; C 1.250 -0.043 -1.416; O 1.976 -0.039 -2.327"}}], "notes_on_the_results": {"doubts": ["The methods disagree on the spin of MoBr(CO)2: the doublet is lower in B2GP-PLYP-D3(BJ), by up to 0.06 eV. The relaxed MoBr(CO)2 is taken as the quartet in every method.", "The quintet of MoBr(CO)2⁺ lies too close to its triplet to be sure of its spin."]}, "run_times": ["search over shapes, conformers and spins, with the learned potential OrbMol-v2, 3 runs (5 to 7 atoms): 25 to 38 s each on 4 vCPUs (AMD EPYC, Intel Xeon).", "ωB97X-D3(BJ) relaxations of a neutral species, with its vibrations, and its single points in four functionals and with spin–orbit coupling, and its ions at that structure, its Hartree–Fock orbitals and its dipole in small fields, in PySCF, 3 runs (5 to 7 atoms): 1,664 to 3,218 s each on 8 vCPUs (Intel Xeon).", "CCSD(T) in a quadruple-zeta basis, in PySCF, 6 runs (7 atoms): 2,500 to 4,357 s each on 32 vCPUs (AMD EPYC).", "search over the ions' shapes, conformers and spins, with the learned potential OrbMol-v2, 3 runs (5 to 7 atoms): 31 to 57 s each on 4 vCPUs (AMD EPYC, Intel Xeon).", "ωB97X-D3(BJ) relaxations of a cation, with its vibrations, and its single points in four functionals and with spin–orbit coupling, in PySCF, 3 runs (5 to 7 atoms): 1,841 to 3,511 s each on 8 vCPUs (AMD EPYC).", "ωB97X-D3(BJ) relaxations of an anion, with its vibrations, and its single points in four functionals and with spin–orbit coupling, in PySCF, 3 runs (5 to 7 atoms): 2,270 to 2,700 s each on 8 vCPUs (AMD EPYC, Intel Xeon).", "CCSD(T) in a quadruple-zeta basis, in PySCF, 12 runs (5 to 6 atoms): 1,005 to 3,633 s each on 16 vCPUs (AMD EPYC, Intel Xeon).", "ωB97X-D3(BJ) relaxations of a neutral species, with its vibrations, and its single points in four functionals and with spin–orbit coupling, and its ions at that structure, its Hartree–Fock orbitals and its dipole in small fields, in PySCF, 2 runs (1 to 2 atoms): 18 to 21 s each on 4 vCPUs (AMD EPYC).", "CCSD(T) in a quadruple-zeta basis, in PySCF, 5 runs (1 to 2 atoms): 7 to 16 s each on 4 vCPUs (AMD EPYC).", "ωB97X-D3(BJ) relaxations of a cation, with its vibrations, and its single points in four functionals and with spin–orbit coupling, in PySCF, 2 runs (1 to 2 atoms): 17 to 26 s each on 4 vCPUs (AMD EPYC).", "ωB97X-D3(BJ) relaxations of an anion, with its vibrations, and its single points in four functionals and with spin–orbit coupling, in PySCF (1 atoms): 22 s on 4 vCPUs (AMD EPYC).", "ωB97X-D3(BJ) relaxations of an anion, in PySCF (2 atoms): 14 s on 4 vCPUs (AMD EPYC)."]}